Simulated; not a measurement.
{"formula": "Sr2ScSb2", "space_group": "Ibam", "property": "band gap", "method": {"name": "HSE06, without phonons or spin–orbit coupling, but for the values that name the coupling", "program": "dft", "known_error": "We have no test on such magnets, and in our tests on 44 magnetic insulators of 3d metals HSE06 missed the measured gap by 0.7 eV on average."}, "notes": ["Whether the gap is direct is judged in the zone of the magnetic cell, which is twice as large as the crystal's primitive cell and folds its bands.", "That is with the moments along c, and is only an estimate, since a magnet's band edges may be other states in the two methods.", "The remaining notes are on the crystal's structure and ground state.", "r²SCAN+rVV10 can choose the wrong magnetic order, or give one to a crystal that really has none."], "caution": "The crystal's structure or ground state is in some doubt; see the notes after the results.", "values": {"band_gap_eV": 0.4, "gap_type": "indirect", "least_direct_gap_eV": 0.76, "band_gap_with_spin_orbit_eV": 0.4, "sizes_of_the_largest_moments_within_atomic_spheres_μB": {"Sc": 0.54}}, "structure": {"cell": {"a": 7.57, "b": 13.658, "c": 6.709}, "sites": [["Sr", "8j", 0.173, 0.3545, 0], ["Sc", "4a", 0, 0, 0.25], ["Sb", "8j", 0.2336, 0.1137, 0]], "relaxed_in": "r²SCAN+rVV10", "starting_structure": "a calculated one from the Alexandria database"}, "ground_state": {"method": "r²SCAN+rVV10", "program": "dft", "energy_above_hull_meV_per_atom": 74, "band_gap_eV": 0.1, "band_gap_with_spin_orbit_eV": 0.1, "magnetic_order": "antiferromagnetic"}, "notes_on_the_results": {"notes": ["Spin–orbit coupling doesn't change the gap in r²SCAN+rVV10 on this structure, and so is taken not to change HSE06's.", "The coupling changes the ground state's gap by at most a third, and on average narrows its direct gaps by under a third of the least one, so the bands are taken not to be inverted by it.", "The remaining notes are on the crystal's structure and ground state.", "Calculated moments can open a gap as narrow as this crystal's in one that is really a metal, as r²SCAN's do in TaSe₂, though a real gap may also be wider."]}, "run_times": {"this_property": ["HSE06 single point with band energies, 3 runs (20 atoms, 12 k-points, spin-polarised): from 54 s (bands at 8 k-points) to 63 s (bands at 9 k-points) on 32 vCPUs (AMD EPYC), summing to 2.9 min."]}}